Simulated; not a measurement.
{"formula": "NbAl3", "space_group": "I4/mmm", "property": "plasma frequency and Fermi velocity", "method": {"name": "r²SCAN", "program": "The DFT code and BoltzTraP2 26.3.1", "known_error": "In our tests on 28 metals, its plasma frequencies missed the measured ones by 13% in the median and were mostly too high, most of all in the magnets Fe and FeSn, at 1.7 and 2.6 times the measured."}, "caution": "Some of these results are doubtful; see the notes after them.", "values": {"plasma_frequency_eV": null, "rms_fermi_velocity_1e5_m_per_s": null, "resistivity_times_mean_free_path_1e-16_ohm_m2": null}, "structure": {"cell": {"a": 3.834, "c": 8.577}, "sites": [["Nb", "2a", 0, 0, 0], ["Al", "2b", 0, 0, 0.5], ["Al", "4d", 0, 0.5, 0.25]], "relaxed_in": "r²SCAN", "starting_structure": "a calculated one from the Materials Project"}, "ground_state": {"method": "r²SCAN", "program": "dft", "energy_above_hull_meV_per_atom": 0, "magnetic_order": "none"}, "notes_on_the_results": {"notes": ["BoltzTraP2 interpolated the bands from 1881 irreducible k-points. The sums over the Fermi surface are at 300 K, without spin–orbit coupling. The plasma frequency is Drude's, unscreened. All electrons are taken to have one mean free path λ, which isn't calculated. Correlations that make electrons heavier are left out. The figures below failed a check, so they are only a guide, and aren't given as values.", "The plasma frequency is 1.48 eV in the ab plane and 1.64 along c, with a root mean square of 1.54. The root-mean-square velocity is 3.16 × 10⁵ m/s.", "The resistivity times λ is 85.5 × 10⁻¹⁶ Ω m² in the ab plane and 67.0 along c, with a harmonic mean of 78.3.", "These figures fail our check of the slopes at some points, where the interpolated ones are about 7% too shallow."]}, "run_times": {"this_property": ["r²SCAN single point with band energies, 6 runs (4 atoms, 800 k-points): from 4 s (bands at 278 k-points) to 9 s (bands at 725 k-points) on 4 vCPUs, summing to 38 s.", "r²SCAN single point with band energies (4 atoms, 800 k-points, bands at 1,881 k-points): 7 s on 16 vCPUs (Intel Xeon).", "BoltzTraP2, band interpolation and Boltzmann transport, 4 runs (4 atoms, 4 bands): from 4 s (114 irreducible k-points) to 24 s (1,881 irreducible k-points) on 4 vCPUs (Intel Xeon), summing to 38 s.", "Together these used 6.9 vCPU-minutes."]}}